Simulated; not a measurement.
{"fragment": "cyclo[C(CH2CH3)CH2CH2CH2CH2]", "formula": "C7H13", "face": "NiSi(010)", "about": "Part of a network of reactions for the thermal atomic layer deposition of NiSi on itself. The slab was cut from the crystal at rev-vdW-DF2's lattice (a = 5.156, b = 3.364, c = 5.600 Å), and is 6.7 Å thick, with its lowest 40% of atoms held and Ni and Si outermost. In rev-vdW-DF2 its surface energy is 16% above that of the lowest face that was tried, (111), at chemical potentials midway between those of the film's equilibria with its two neighbouring solids. In rev-vdW-DF2's tests of this slab with Cl, CO and an adatom, a finer k-mesh than the energies' moved an energy of adsorption by up to 0.01 eV (0.9%), a wider cell (where the site was the same) by 0.05 eV (3.9%), and more held layers by 0.03 eV (2.3%), where the percentages are of those energies' mean size. Large adsorbates in the wide cell also shift the top atoms sideways, by up to 0.5 Å, which those tests don't cover. ", "method": "Plane-wave PAW DFT. rev-vdW-DF2 made the structures and vibrations, from starts that learned potentials proposed, and r²SCAN+rVV10, optB88-vdW and RPBE are single points on those structures. optB88-vdW is close kin to rev-vdW-DF2, so their agreement shows little, and RPBE has no dispersion, so it binds large fragments too weakly. A star marks what is adsorbed. Each fragment is alone in its cell on a clean face, where a film that grows is crowded and rough. Energies are electronic, with no zero-point energy unless they say so. The slab is Ni40Si40, with its lowest 32 atoms held, in a cell of 1.16 nm² by 25 Å, with a dipole correction. Its k-mesh is 2×2 shifted for structures and 3×3 shifted for energies, which are extrapolated from a Gaussian smearing of 0.2 eV. Each energy had a search for lower electronic states. rev-vdW-DF2's also tested for a magnet, and the other methods have spin only where it found one. Free molecules and solids were relaxed in rev-vdW-DF2 too, in cells and meshes of their own, and each method has one cutoff for them and the slab. Atoms count as bonded within 1.22 times the sum of their covalent radii plus 0.1 Å, and hollows of different stacking aren't told apart. Wavenumbers are with the slab held still, so by the reduced mass the stretch of a bond to one of its atoms is too low, by up to about half where that atom is much the lighter.", "search": "The learned potential PET-MAD relaxed 112 starts, which were made by docking it at random sites. It then tried 96 changes to the lowest. Another learned potential relaxed 144 more starts. DFT relaxed 5 of the proposed structures.", "known_errors": ["Against 9 binding energies of H, O and small molecules on Ru, Rh and Ir, derived from measurements, the mean absolute error was 0.33 eV (29% of the mean size) in rev-vdW-DF2, 0.49 (43%) in r²SCAN+rVV10, 0.33 (29%) in optB88-vdW and 0.29 (25%) in RPBE. In rev-vdW-DF2, all of them were too strong. RPBE's error is mostly that of NH₃ and two alkanes, which it binds too weakly or not at all. In rev-vdW-DF2, 7 differences between them of over 0.2 eV (0.61 on average) were 25% off, and 100% had the right sign. So rev-vdW-DF2 missed our pass mark (0.2 eV and 25%, with differences under 50% off and 85% right in sign). Trends between faces are barely tested. No measured case had a halogen, a precursor or a large ligand, or was on Mo or a compound.", "A random 75 early fragments were searched again, about three times as hard and from another seed. In rev-vdW-DF2 that found a state over 0.1 eV lower (3% of a mean formation energy) in 6 of them, by at most 0.8 eV. The larger ones among them had had about 50 to 65 starts on PET-MAD, where later ones have 112."], "first_starts_that_became_something_else_on_PET-MAD": {"cyclo[C(CH2CH3)CH2CH2CH2CH]* + H*": 6}, "formation_energy_eV": {"reaction": "7 CH4(g) → cyclo[C(CH2CH3)CH2CH2CH2CH2]* + 7.5 H2(g)", "rev-vdW-DF2": 4.12, "r²SCAN+rVV10": 4.6, "optB88-vdW": 4.07, "RPBE": 6.48, "range": "2.41 eV, 50% of their mean size (0.53 eV without RPBE)", "signs": "agree"}, "in_rev-vdW-DF2": {"bonded": "C to 1 Si", "bonds_to_the_slab_Å": {"C8–Si(s)": [1.96]}, "own_bonds_Å": {"C1–C5": 1.53, "C5–C8": 1.54, "C8–C9": 1.56, "C9–C12": 1.54, "C12–C15": 1.53, "C8–C18": 1.57, "C15–C18": 1.53}, "bader_charge_e": -0.61, "bader_charges_e": {"C1": 0.03, "C5": 0.04, "C8": -0.59, "C9": 0.01, "C12": 0.04, "C15": 0.04, "C18": 0.01}, "work_function_eV": {"clean": 5.01, "with_it": 4.42}, "largest_move_of_a_slab_atom_Å": 0.16, "poses_and_their_eV_above_it_on_the_structures_mesh": [["C to 1 Si", 0.0], ["C to 1 Si", 0.04], ["C to 1 Si", 0.05]], "structure_Å": "C1 0.00 0.00 3.87; H2 0.63 0.54 4.59; H3 -1.04 0.34 4.02; H4 0.04 -1.07 4.12; C5 0.43 0.27 2.42; H6 -0.29 -0.27 1.76; H7 0.27 1.34 2.20; C8 1.87 -0.12 2.05; C9 2.25 -1.56 2.51; H10 2.75 -2.12 1.69; H11 1.36 -2.16 2.79; C12 3.26 -1.39 3.65; H13 3.92 -2.27 3.76; H14 2.74 -1.25 4.61; C15 4.01 -0.12 3.27; H16 4.61 0.32 4.08; H17 4.70 -0.34 2.43; C18 2.90 0.81 2.78; H19 3.28 1.63 2.14; H20 2.41 1.31 3.64; Si(s) 2.28 0.12 0.15"}, "run_times": ["a search for a fragment's poses with the learned potential PET-MAD (100 atoms): 745 s on 16 vCPUs (AMD EPYC).", "relaxations with a learned potential, and not DFT (100 atoms): 29 s on one shared H100.", "rev-vdW-DF2 relaxation of a slab, 6 runs (80 to 100 atoms): 40 to 683 s each on 16 vCPUs (AMD EPYC, Intel Xeon).", "rev-vdW-DF2 single point on a slab, with a search for lower electronic states, 3 runs (80 to 100 atoms): 38 to 1,796 s each on 16 vCPUs (Intel Xeon).", "r²SCAN+rVV10 single point on a slab, with a search for lower electronic states, 2 runs (80 to 100 atoms): 293 to 477 s each on 16 vCPUs (AMD EPYC, Intel Xeon).", "optB88-vdW single point on a slab, with a search for lower electronic states, 2 runs (80 to 100 atoms): 35 to 139 s each on 16 vCPUs (AMD EPYC, Intel Xeon).", "RPBE single point on a slab, with a search for lower electronic states, 2 runs (80 to 100 atoms): 28 to 78 s each on 16 vCPUs (AMD EPYC, Intel Xeon).", "rev-vdW-DF2 force constants of an adsorbate by finite differences in the DFT code, 4 runs (100 atoms): 457 to 765 s each on 16 vCPUs (AMD EPYC, Intel Xeon)."]}